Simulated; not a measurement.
{"formula": "La8Zn2Al", "space_group": "C2/m", "property": "optical response and colour of a metal", "method": {"name": "r²SCAN", "program": "dft", "known_error": "In our tests on 21 metals, its reflectance near 633 nm missed the measured one by 4 percentage points in the median, but by 19 to 28 in copper, TiN and AuAl₂, and in an earlier test by 38 in VN."}, "notes": ["The spectrum is that of independent particles, without local fields or spin–orbit coupling. The free electrons' damping isn't calculated, but taken as 0.1 eV. The transitions between bands are smeared by 0.1 eV, and their lifetimes, which would smooth peaks and dips, are left out.", "A reflectance is a flat surface's at normal incidence, and the colour is that of its mirror reflection in daylight. They and ε are means over polarisations. The film is free-standing and has that mean ε, and the sunlight is AM1.5G. The sphere is far smaller than the wavelength, and a value for a range is a mean over photon energy.", "r²SCAN misplaces the f levels of La, so the transitions from or to them are unreliable.", "The lowest plasmon is taken as the first energy at which ε₁ rises through zero with an ε₂ under 2, or under 5 if that zero is sharp. The strongest peak of energy loss can lie far higher. Over 8 eV ε₁ often grazes zero, so the plasmon can be many eV wide, and another zero could have counted. Its energy hasn't been tested against measurement."], "values": {"unscreened_plasma_energy_of_free_electrons_eV": 2.34, "least_unscreened_plasma_energy_over_polarisations_eV": 2.04, "polarisation_of_plasmon_and_onset": "in the direction in which the crystal conducts best", "lowest_plasmon_eV": 10.93, "interband_onset_eV": null, "reflectance_percent": {"450 nm": 66, "550 nm": 68, "633 nm": 67, "650 nm": 67}, "permittivity_at_633_nm": {"ε1": -12, "ε2": 26}, "interband_ε2": {"0.5 eV": 92, "0.75 eV": 65, "1 eV": 49, "1.25 eV": 40, "1.5 eV": 35, "2 eV": 25, "3 eV": 9.2, "5 eV": 4.4}, "plasmonic_quality_−ε1/ε2_at_633_nm": 0.46, "colour_CIELAB": {"L*": 86, "a*": -1, "b*": 2, "C*": 2}, "sunlight_absorbed_by_an_opaque_piece_percent": 32, "daylight_through_a_10_nm_film_percent": 19, "width_of_hyperbolic_range_eV": 0.0, "absorption_of_a_small_sphere_in_water_um2_per_um3": {"400 to 700 nm": 15, "700 to 1350 nm": 3.8}, "mean_interband_ε2_from_800_to_2500_nm": 53}, "structure": {"cell": {"a": 16.857, "b": 5.423, "c": 8.895, "beta": 121.22}, "sites": [["La", "4i", 0.1, 0, 0.4427], ["La", "4i", 0.1818, 0, 0.9685], ["La", "4i", 0.3598, 0, 0.7995], ["La", "4i", 0.4269, 0, 0.279], ["Zn", "4i", 0.2754, 0, 0.3864], ["Al", "2a", 0, 0, 0]], "relaxed_in": "r²SCAN", "starting_structure": "a calculated one from the Alexandria database"}, "ground_state": {"method": "r²SCAN", "program": "dft", "energy_above_hull_meV_per_atom": 44, "magnetic_order": "none"}, "notes_on_the_results": {"notes": ["The free electrons' plasma energy is 2.34 eV (2.6 at 56° from c, 2.4 along b and 2.0 at 25° from a). The plasmon is given for light polarised in the direction in which the crystal conducts best. With the transitions between bands, the lowest plasmon lies at 10.93 eV, where that polarisation's ε₁ rises through zero and ε₂, with the free electrons' part, is 0.50.", "For light polarised in the direction in which the crystal conducts best, the ε₂ of the transitions between bands is already over 1 at 0.3 eV, the lowest energy that is looked at, so no onset is given. A clear window, in which it stays under 1 just above the plasmon, is looked for only where the plasmon lies under 5 eV.", "The absorption of a small sphere of it in water has no strong, clear peak between 0.5 and 5 eV, but rises to 115 μm² per μm³ by 5 eV. The sphere's plasmon needs ε₁ near −3.5 and a small ε₂.", "From 0.3 eV, the lowest energy that is looked at, to 0.51 eV, ε₁ is negative for one polarisation and positive for another, and that is the widest of several such stretches. But to count as hyperbolic it has to be larger in size than ε₂ in both, and no such range is 0.05 eV wide. Within that stretch it comes nearest at 0.31 eV, where ε is −40 + 175i at 52° from a and 12 + 163i at 21° from c."]}, "run_times": {"this_property": ["r²SCAN single point with independent-particle optics (11 atoms, 200 k-points, 100-point k-mesh for the optics, 249 bands, k·p interpolation between the k-points): 94 s on 16 vCPUs (AMD EPYC)."]}}